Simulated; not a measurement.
{"series": "XPS lines: Interstitial O, in a stack of monoclinic HfO₂(001) between Ti₃AlC(001) electrodes, by its depth", "what_changes": "its depth. The atom with the hole differs too, as each member says", "about": "These values are gathered from the members' own records, and the series may have further members that aren't given here. A pair of members is compared in the methods that have both. The methods disagree on it if two put it in opposite orders, each by more than any stated margin, and it's otherwise too close to tell if one is within that margin. Signs are counted likewise. A percentage is null where the mean size is within the margin. Agreement between methods doesn't show that they're right.", "quantities": [{"quantity": "the change that the defect makes in an atom's Al 2p binding energy, in eV", "methods_and_checks": ["XPS binding energies by ΔSCF in VASP 6.6.1, with plane waves to 420 eV and PAW potentials, in the meta-GGA r²SCAN, the meta-GGA LAK and the GGA PBEsol, each self-consistent. A binding energy is the total energy with one core electron taken from one atom, less the ground state's, with the atoms held. The valence electrons relax about the hole. The hole is spherical and has no spin, and the other core electrons are frozen, so there are no multiplets, spin–orbit splittings, satellites or widths. The structures were relaxed beforehand in our DFT code's r²SCAN. The runs have the one k-point (¼, ¼, 0), 0.2 eV of Gaussian smearing and no spin. The electron goes to the Fermi level, so the cell stays neutral. The hole's periodic images are removed by this study's own model of a Gaussian charge between grounded plates, with the oxide's calculated optical permittivity. The metal's electrons screen the hole, partly on its own atom, whose gain is counted in the bands within about 1 eV of the Fermi level. Holes are made only in the metal and within about 5.5 Å of it, since in so small a cell a further one and its images can pull the oxide's conduction band down to the Fermi level. The defect has the lowest form that a search found near its site, from starts that were built by rule or proposed by learned potentials. It's named as it was built, and its bonds show what it became. Only a few of the added and near atoms have a hole. Most near ones were picked for a bond to an added atom or for the largest change of their potential in our DFT code, so they aren't typical. The Fermi level sets its charge. Its own images are removed by that model too, with the static permittivity and a charge that is fitted to the far atoms' levels. Each binding energy is calculated as a difference from the same line in a gas, and put on an absolute scale by the measured Al 2p at 79.33 eV in Al(C₅H₇O₂)₃ (as given in Schaaf, Lawrence Berkeley Laboratory preprint LBL-4176, 1975, on an old scale that is probably about 0.2 eV low). A shift uses no measured value. Against measurements, this study's HSE06 values (r²SCAN's at metals) were off on average by 0.32 eV (28.4%) in 55 shifts of atoms at interfaces or defects (with the right sign in 50 of the 51 of 0.3 eV or more), 0.33 eV (12.1%) in 16 shifts between layers (with the right sign in 16 of the 16 of 0.3 eV or more) and 0.42 eV (42% of a typical shift of 1 eV) in 38 lines counted from another element's or from a metal's Fermi level. Our marks are 25% with nine right signs in ten for each of the first two groups, and 0.5 eV for the third. By those, the first misses. Without GeO₂'s values, whose miss led us to change Ge's PAW file, the first group was 0.29 eV (26.6%) off, and the first misses. 49 more measured values have no calculated one. A measured peak's assignment to a bonding is itself often inferred, and some were measured on another shell, as Ga's and Ge's 3d. As a test of the frozen core, HSE06's shifts between gas molecules were set against all-electron ΔSCF in PySCF: Al 2p was, on average over 2 shifts, 0.15 eV (12%) off. Each value is one atom's, in one small model, and atoms of one bonding differ by a few tenths of an eV in a glass. The core is frozen but for the hole."], "members": [{"member": "interstitial O, 4.1 Å into the electrode from the electrode's outer plane at interface 1: Al56, bonded to the added O, with bonds to eight Ti and one O", "r²SCAN": 0.56, "LAK": 0.55, "PBEsol": 0.51}, {"member": "interstitial O, 1.9 Å into the monoclinic HfO₂(001) from the electrode's outer plane at interface 1: Al87, bonded to the added O, with bonds to seven Ti and one O", "r²SCAN": 0.66, "LAK": 0.65, "PBEsol": 0.55}], "agreement": {"margin": 0.1, "all methods": {"on_each_member's_sign": {"agree": 2, "disagree": 0}, "on_each_pair's_order": {"agree": 0, "disagree": 0, "too_close_to_tell": 1}}, "LAK against r²SCAN": {"on_each_member's_sign": {"agree": 2, "disagree": 0}, "on_each_pair's_order": {"agree": 0, "disagree": 0, "too_close_to_tell": 1}, "mean_difference": -0.01, "mean_absolute_difference_as_percent_of_the_mean_size": 1.6, "mean_absolute_difference_in_changes_between_members_as_percent_of_their_mean_size": null}, "PBEsol against r²SCAN": {"on_each_member's_sign": {"agree": 2, "disagree": 0}, "on_each_pair's_order": {"agree": 0, "disagree": 0, "too_close_to_tell": 1}, "mean_difference": -0.08, "mean_absolute_difference_as_percent_of_the_mean_size": 13.1, "mean_absolute_difference_in_changes_between_members_as_percent_of_their_mean_size": null}}}, {"quantity": "the added atom's O 1s binding energy from the Fermi level, in eV", "methods_and_checks": ["XPS binding energies by ΔSCF in VASP 6.6.1, with plane waves to 420 eV and PAW potentials, in the meta-GGA r²SCAN, the meta-GGA LAK and the GGA PBEsol, each self-consistent. A binding energy is the total energy with one core electron taken from one atom, less the ground state's, with the atoms held. The valence electrons relax about the hole. The hole is spherical and has no spin, and the other core electrons are frozen, so there are no multiplets, spin–orbit splittings, satellites or widths. The structures were relaxed beforehand in our DFT code's r²SCAN. The runs have the one k-point (¼, ¼, 0), 0.2 eV of Gaussian smearing and no spin. The electron goes to the Fermi level, so the cell stays neutral. The hole's periodic images are removed by this study's own model of a Gaussian charge between grounded plates, with the oxide's calculated optical permittivity. The metal's electrons screen the hole, partly on its own atom, whose gain is counted in the bands within about 1 eV of the Fermi level. Holes are made only in the metal and within about 5.5 Å of it, since in so small a cell a further one and its images can pull the oxide's conduction band down to the Fermi level. The defect has the lowest form that a search found near its site, from starts that were built by rule or proposed by learned potentials. It's named as it was built, and its bonds show what it became. Only a few of the added and near atoms have a hole. Most near ones were picked for a bond to an added atom or for the largest change of their potential in our DFT code, so they aren't typical. The Fermi level sets its charge. Its own images are removed by that model too, with the static permittivity and a charge that is fitted to the far atoms' levels. Each binding energy is calculated as a difference from the same line in a gas, and put on an absolute scale by the measured O 1s at 539.9 eV in H₂O (as given in Huang, J. Chem. Theory Comput., 20, 7990, 2024). A shift uses no measured value. Against measurements, this study's HSE06 values (r²SCAN's at metals) were off on average by 0.32 eV (28.4%) in 55 shifts of atoms at interfaces or defects (with the right sign in 50 of the 51 of 0.3 eV or more), 0.33 eV (12.1%) in 16 shifts between layers (with the right sign in 16 of the 16 of 0.3 eV or more) and 0.42 eV (42% of a typical shift of 1 eV) in 38 lines counted from another element's or from a metal's Fermi level. Our marks are 25% with nine right signs in ten for each of the first two groups, and 0.5 eV for the third. By those, the first misses. Without GeO₂'s values, whose miss led us to change Ge's PAW file, the first group was 0.29 eV (26.6%) off, and the first misses. 49 more measured values have no calculated one. A measured peak's assignment to a bonding is itself often inferred, and some were measured on another shell, as Ga's and Ge's 3d. Of the shifts in the first two groups, O's 12 were 0.50 eV (32.1%) off. As a test of the frozen core, HSE06's shifts between gas molecules were set against all-electron ΔSCF in PySCF: O 1s was, on average over 15 shifts, 0.02 eV (1%) off. Each value is one atom's, in one small model, and atoms of one bonding differ by a few tenths of an eV in a glass. The core is frozen but for the hole."], "members": [{"member": "interstitial O, 4.1 Å into the electrode from the electrode's outer plane at interface 1: O277, added, with bonds to four Ti and one Al", "r²SCAN": 531.65, "LAK": 531.5, "PBEsol": 531.82}, {"member": "interstitial O, 1.9 Å into the monoclinic HfO₂(001) from the electrode's outer plane at interface 1: O277, added, with bonds to two Hf and one Al", "r²SCAN": 530.9, "LAK": 530.83, "PBEsol": 530.96}, {"member": "interstitial O, 2.1 Å into the monoclinic HfO₂(001) from the electrode's outer plane at interface 2: O277, added, with bonds to two Hf and one Ti", "note": "With the defect, 4 bonds beyond the defect's own atoms have formed or broken, so the changes include a rearrangement of the stack.", "r²SCAN": 530.48, "LAK": 530.41, "PBEsol": 530.62}], "agreement": {"margin": 0.1, "all methods": {"on_each_member's_sign": {"agree": 3, "disagree": 0}, "on_each_pair's_order": {"agree": 3, "disagree": 0}}, "LAK against r²SCAN": {"on_each_member's_sign": {"agree": 3, "disagree": 0}, "on_each_pair's_order": {"agree": 3, "disagree": 0}, "mean_difference": -0.0967, "mean_absolute_difference_as_percent_of_the_mean_size": 0.0, "mean_absolute_difference_in_changes_between_members_as_percent_of_their_mean_size": 6.8}, "PBEsol against r²SCAN": {"on_each_member's_sign": {"agree": 3, "disagree": 0}, "on_each_pair's_order": {"agree": 3, "disagree": 0}, "mean_difference": 0.123, "mean_absolute_difference_as_percent_of_the_mean_size": 0.0, "mean_absolute_difference_in_changes_between_members_as_percent_of_their_mean_size": 9.4}}}, {"quantity": "the change that the defect makes in an atom's Ti 2p binding energy, in eV", "methods_and_checks": ["XPS binding energies by ΔSCF in VASP 6.6.1, with plane waves to 420 eV and PAW potentials, in the meta-GGA r²SCAN, the meta-GGA LAK and the GGA PBEsol, each self-consistent. A binding energy is the total energy with one core electron taken from one atom, less the ground state's, with the atoms held. The valence electrons relax about the hole. The hole is spherical and has no spin, and the other core electrons are frozen, so there are no multiplets, spin–orbit splittings, satellites or widths. The structures were relaxed beforehand in our DFT code's r²SCAN. The runs have the one k-point (¼, ¼, 0), 0.2 eV of Gaussian smearing and no spin. The electron goes to the Fermi level, so the cell stays neutral. The hole's periodic images are removed by this study's own model of a Gaussian charge between grounded plates, with the oxide's calculated optical permittivity. The metal's electrons screen the hole, partly on its own atom, whose gain is counted in the bands within about 1 eV of the Fermi level. Holes are made only in the metal and within about 5.5 Å of it, since in so small a cell a further one and its images can pull the oxide's conduction band down to the Fermi level. The defect has the lowest form that a search found near its site, from starts that were built by rule or proposed by learned potentials. It's named as it was built, and its bonds show what it became. Only a few of the added and near atoms have a hole. Most near ones were picked for a bond to an added atom or for the largest change of their potential in our DFT code, so they aren't typical. The Fermi level sets its charge. Its own images are removed by that model too, with the static permittivity and a charge that is fitted to the far atoms' levels. Each binding energy is calculated as a difference from the same line in a gas, and put on an absolute scale by the measured Ti 2p₃/₂ at 465.4 eV in TiCl₄ (as given in Kahk, Faraday Discuss., 236, 364, 2022). A shift uses no measured value. Against measurements, this study's HSE06 values (r²SCAN's at metals) were off on average by 0.32 eV (28.4%) in 55 shifts of atoms at interfaces or defects (with the right sign in 50 of the 51 of 0.3 eV or more), 0.33 eV (12.1%) in 16 shifts between layers (with the right sign in 16 of the 16 of 0.3 eV or more) and 0.42 eV (42% of a typical shift of 1 eV) in 38 lines counted from another element's or from a metal's Fermi level. Our marks are 25% with nine right signs in ten for each of the first two groups, and 0.5 eV for the third. By those, the first misses. Without GeO₂'s values, whose miss led us to change Ge's PAW file, the first group was 0.29 eV (26.6%) off, and the first misses. 49 more measured values have no calculated one. A measured peak's assignment to a bonding is itself often inferred, and some were measured on another shell, as Ga's and Ge's 3d. As a test of the frozen core, HSE06's shifts between gas molecules were set against all-electron ΔSCF in PySCF: Ti 2p was, in one shift, 0.29 eV (7%) too large. Each value is one atom's, in one small model, and atoms of one bonding differ by a few tenths of an eV in a glass. The core is frozen but for the hole."], "members": [{"member": "interstitial O, 4.1 Å into the electrode from the electrode's outer plane at interface 1: Ti20, bonded to the added O, with bonds to two Al, two C and one O", "r²SCAN": 0.29, "LAK": 0.29, "PBEsol": 0.27}, {"member": "interstitial O, 2.1 Å into the monoclinic HfO₂(001) from the electrode's outer plane at interface 2: Ti15, bonded to the added O, with bonds to four Al, one C and one O", "note": "With the defect, 4 bonds beyond the defect's own atoms have formed or broken, so the changes include a rearrangement of the stack.", "r²SCAN": -0.01, "LAK": -0.02, "PBEsol": 0.02}], "agreement": {"margin": 0.1, "all methods": {"on_each_member's_sign": {"agree": 1, "disagree": 0, "too_close_to_tell": 1}, "on_each_pair's_order": {"agree": 1, "disagree": 0}}, "LAK against r²SCAN": {"on_each_member's_sign": {"agree": 1, "disagree": 0, "too_close_to_tell": 1}, "on_each_pair's_order": {"agree": 1, "disagree": 0}, "mean_difference": -0.005, "mean_absolute_difference_as_percent_of_the_mean_size": 3.3, "mean_absolute_difference_in_changes_between_members_as_percent_of_their_mean_size": 3.3}, "PBEsol against r²SCAN": {"on_each_member's_sign": {"agree": 1, "disagree": 0, "too_close_to_tell": 1}, "on_each_pair's_order": {"agree": 1, "disagree": 0}, "mean_difference": 0.005, "mean_absolute_difference_as_percent_of_the_mean_size": 16.7, "mean_absolute_difference_in_changes_between_members_as_percent_of_their_mean_size": 16.7}}}, {"quantity": "the change that the defect makes in an atom's Hf 4f binding energy, in eV", "methods_and_checks": ["XPS binding energies by ΔSCF in VASP 6.6.1, with plane waves to 420 eV and PAW potentials, in the meta-GGA r²SCAN, the meta-GGA LAK and the GGA PBEsol, each self-consistent. A binding energy is the total energy with one core electron taken from one atom, less the ground state's, with the atoms held. The valence electrons relax about the hole. The hole is spherical and has no spin, and the other core electrons are frozen, so there are no multiplets, spin–orbit splittings, satellites or widths. The structures were relaxed beforehand in our DFT code's r²SCAN. The runs have the one k-point (¼, ¼, 0), 0.2 eV of Gaussian smearing and no spin. The electron goes to the Fermi level, so the cell stays neutral. The hole's periodic images are removed by this study's own model of a Gaussian charge between grounded plates, with the oxide's calculated optical permittivity. The metal's electrons screen the hole, partly on its own atom, whose gain is counted in the bands within about 1 eV of the Fermi level. Holes are made only in the metal and within about 5.5 Å of it, since in so small a cell a further one and its images can pull the oxide's conduction band down to the Fermi level. The defect has the lowest form that a search found near its site, from starts that were built by rule or proposed by learned potentials. It's named as it was built, and its bonds show what it became. Only a few of the added and near atoms have a hole. Most near ones were picked for a bond to an added atom or for the largest change of their potential in our DFT code, so they aren't typical. The Fermi level sets its charge. Its own images are removed by that model too, with the static permittivity and a charge that is fitted to the far atoms' levels. Each binding energy is calculated as a difference from the same line in a gas. A shift uses no measured value. Against measurements, this study's HSE06 values (r²SCAN's at metals) were off on average by 0.32 eV (28.4%) in 55 shifts of atoms at interfaces or defects (with the right sign in 50 of the 51 of 0.3 eV or more), 0.33 eV (12.1%) in 16 shifts between layers (with the right sign in 16 of the 16 of 0.3 eV or more) and 0.42 eV (42% of a typical shift of 1 eV) in 38 lines counted from another element's or from a metal's Fermi level. Our marks are 25% with nine right signs in ten for each of the first two groups, and 0.5 eV for the third. By those, the first misses. Without GeO₂'s values, whose miss led us to change Ge's PAW file, the first group was 0.29 eV (26.6%) off, and the first misses. 49 more measured values have no calculated one. A measured peak's assignment to a bonding is itself often inferred, and some were measured on another shell, as Ga's and Ge's 3d. As a test of the frozen core, HSE06's shifts between gas molecules were set against all-electron ΔSCF in PySCF: Hf 4f was, on average over 3 shifts, 0.29 eV (21%) too large. Each value is one atom's, in one small model, and atoms of one bonding differ by a few tenths of an eV in a glass. The core is frozen but for the hole."], "members": [{"member": "interstitial O, 1.9 Å into the monoclinic HfO₂(001) from the electrode's outer plane at interface 1: Hf115, bonded to the added O, with bonds to seven O", "note": "In r²SCAN, LAK and PBEsol the hole on Hf115 with the defect takes much of an electron from the metal, so its line is a well-screened state's, up to about 1 eV under the poorly screened one. In r²SCAN, LAK and PBEsol the hole on Hf115 in the clean stack takes much of an electron from the metal, so its line is a well-screened state's, up to about 1 eV under the poorly screened one.", "r²SCAN": 0.18, "LAK": 0.18, "PBEsol": 0.16}, {"member": "interstitial O, 2.1 Å into the monoclinic HfO₂(001) from the electrode's outer plane at interface 2: Hf264, bonded to the added O, with bonds to five O and one Al", "note": "With the defect, 4 bonds beyond the defect's own atoms have formed or broken, so the changes include a rearrangement of the stack. In r²SCAN, LAK and PBEsol the hole on Hf264 with the defect takes much of an electron from the metal, so its line is a well-screened state's, up to about 1 eV under the poorly screened one. In r²SCAN, LAK and PBEsol the hole on Hf264 in the clean stack takes much of an electron from the metal, so its line is a well-screened state's, up to about 1 eV under the poorly screened one.", "r²SCAN": 0.11, "LAK": 0.11, "PBEsol": 0.06}], "agreement": {"margin": 0.1, "all methods": {"on_each_member's_sign": {"agree": 1, "disagree": 0, "too_close_to_tell": 1}, "on_each_pair's_order": {"agree": 0, "disagree": 0, "too_close_to_tell": 1}}, "LAK against r²SCAN": {"on_each_member's_sign": {"agree": 2, "disagree": 0}, "on_each_pair's_order": {"agree": 0, "disagree": 0, "too_close_to_tell": 1}, "mean_difference": 0.0, "mean_absolute_difference_as_percent_of_the_mean_size": 0.0, "mean_absolute_difference_in_changes_between_members_as_percent_of_their_mean_size": null}, "PBEsol against r²SCAN": {"on_each_member's_sign": {"agree": 1, "disagree": 0, "too_close_to_tell": 1}, "on_each_pair's_order": {"agree": 0, "disagree": 0, "too_close_to_tell": 1}, "mean_difference": -0.035, "mean_absolute_difference_as_percent_of_the_mean_size": 24.1, "mean_absolute_difference_in_changes_between_members_as_percent_of_their_mean_size": null}}}, {"quantity": "the change that the defect makes in an atom's O 1s binding energy, in eV", "methods_and_checks": ["XPS binding energies by ΔSCF in VASP 6.6.1, with plane waves to 420 eV and PAW potentials, in the meta-GGA r²SCAN, the meta-GGA LAK and the GGA PBEsol, each self-consistent. A binding energy is the total energy with one core electron taken from one atom, less the ground state's, with the atoms held. The valence electrons relax about the hole. The hole is spherical and has no spin, and the other core electrons are frozen, so there are no multiplets, spin–orbit splittings, satellites or widths. The structures were relaxed beforehand in our DFT code's r²SCAN. The runs have the one k-point (¼, ¼, 0), 0.2 eV of Gaussian smearing and no spin. The electron goes to the Fermi level, so the cell stays neutral. The hole's periodic images are removed by this study's own model of a Gaussian charge between grounded plates, with the oxide's calculated optical permittivity. The metal's electrons screen the hole, partly on its own atom, whose gain is counted in the bands within about 1 eV of the Fermi level. Holes are made only in the metal and within about 5.5 Å of it, since in so small a cell a further one and its images can pull the oxide's conduction band down to the Fermi level. The defect has the lowest form that a search found near its site, from starts that were built by rule or proposed by learned potentials. It's named as it was built, and its bonds show what it became. Only a few of the added and near atoms have a hole. Most near ones were picked for a bond to an added atom or for the largest change of their potential in our DFT code, so they aren't typical. The Fermi level sets its charge. Its own images are removed by that model too, with the static permittivity and a charge that is fitted to the far atoms' levels. Each binding energy is calculated as a difference from the same line in a gas, and put on an absolute scale by the measured O 1s at 539.9 eV in H₂O (as given in Huang, J. Chem. Theory Comput., 20, 7990, 2024). A shift uses no measured value. Against measurements, this study's HSE06 values (r²SCAN's at metals) were off on average by 0.32 eV (28.4%) in 55 shifts of atoms at interfaces or defects (with the right sign in 50 of the 51 of 0.3 eV or more), 0.33 eV (12.1%) in 16 shifts between layers (with the right sign in 16 of the 16 of 0.3 eV or more) and 0.42 eV (42% of a typical shift of 1 eV) in 38 lines counted from another element's or from a metal's Fermi level. Our marks are 25% with nine right signs in ten for each of the first two groups, and 0.5 eV for the third. By those, the first misses. Without GeO₂'s values, whose miss led us to change Ge's PAW file, the first group was 0.29 eV (26.6%) off, and the first misses. 49 more measured values have no calculated one. A measured peak's assignment to a bonding is itself often inferred, and some were measured on another shell, as Ga's and Ge's 3d. Of the shifts in the first two groups, O's 12 were 0.50 eV (32.1%) off. As a test of the frozen core, HSE06's shifts between gas molecules were set against all-electron ΔSCF in PySCF: O 1s was, on average over 15 shifts, 0.02 eV (1%) off. Each value is one atom's, in one small model, and atoms of one bonding differ by a few tenths of an eV in a glass. The core is frozen but for the hole."], "members": [{"member": "interstitial O, 1.9 Å into the monoclinic HfO₂(001) from the electrode's outer plane at interface 1: O121, 2.6 Å from the defect's centre, with bonds to three Hf", "r²SCAN": -0.05, "LAK": -0.04, "PBEsol": -0.04}, {"member": "interstitial O, 2.1 Å into the monoclinic HfO₂(001) from the electrode's outer plane at interface 2: O253, 3.0 Å from the defect's centre, with bonds to three Hf", "note": "With the defect, 4 bonds beyond the defect's own atoms have formed or broken, so the changes include a rearrangement of the stack.", "r²SCAN": -0.23, "LAK": -0.23, "PBEsol": -0.19}], "agreement": {"margin": 0.1, "all methods": {"on_each_member's_sign": {"agree": 1, "disagree": 0, "too_close_to_tell": 1}, "on_each_pair's_order": {"agree": 1, "disagree": 0}}, "LAK against r²SCAN": {"on_each_member's_sign": {"agree": 1, "disagree": 0, "too_close_to_tell": 1}, "on_each_pair's_order": {"agree": 1, "disagree": 0}, "mean_difference": 0.005, "mean_absolute_difference_as_percent_of_the_mean_size": 3.6, "mean_absolute_difference_in_changes_between_members_as_percent_of_their_mean_size": 5.6}, "PBEsol against r²SCAN": {"on_each_member's_sign": {"agree": 1, "disagree": 0, "too_close_to_tell": 1}, "on_each_pair's_order": {"agree": 1, "disagree": 0}, "mean_difference": 0.025, "mean_absolute_difference_as_percent_of_the_mean_size": 17.9, "mean_absolute_difference_in_changes_between_members_as_percent_of_their_mean_size": 16.7}}}]}